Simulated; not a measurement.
{"formula": "Sm2Al3Ge4", "space_group": "Cmce", "property": "Bader charges", "method": {"name": "r²SCAN, with Bader's analysis of the density", "program": "our DFT code", "known_error": "In our tests on ten compounds of lanthanides with 4f in the core, our DFT code's charge on the lanthanide was 0.03 to 0.08 e higher than VASP's, and no other element's differed by more."}, "notes": ["Sites are numbered by element in the order of the structure's list, and are given only where an element's atoms differ by 0.05 e or more.", "A Bader charge is not an oxidation state: in a salt it's usually smaller, and in an alloy it also counts how the atoms share the space.", "Our own script averages the atoms' charges, and gives any maximum of the density on a bond between two like atoms of a non-metal or metalloid to those atoms.", "Electrons between the atoms, as in an electride, count as an atom's unless the density has a maximum there.", "The remaining notes are on the crystal's structure and ground state.", "Sm is calculated as trivalent, with its 4f electrons held in the core, so their moment and levels are left out. Its PAW file is pslibrary's, regenerated with an added f projector that was set by agreement with VASP."], "structure": {"cell": {"a": 6.065, "b": 14.814, "c": 7.898}, "sites": [["Sm", "8f", 0, 0.1142, 0.4184], ["Al", "4a", 0, 0, 0], ["Al", "8e", 0.25, 0.2843, 0.25], ["Ge", "8e", 0.25, 0.4538, 0.25], ["Ge", "8f", 0, 0.1868, 0.054]], "relaxed_in": "r²SCAN", "starting_structure": "a calculated one from the Materials Project"}, "values": {"mean_charges_e": {"Sm": 1.47, "Al": 1.43, "Ge": -1.81}, "charges_of_unlike_sites_e": {"Al1": 1.59, "Al2": 1.35, "Ge1": -1.71, "Ge2": -1.91}, "mean_basin_volumes_Å3": {"Sm": 18.9, "Al": 9.8, "Ge": 27.5}}, "ground_state": {"method": "r²SCAN", "program": "our DFT code", "energy_above_hull_meV_per_atom": 53, "magnetic_order_without_4f_moments": "none"}, "run_times": {"this_property": ["Our DFT code, r²SCAN single point with Bader charges (18 atoms, 300 k-points): 30 s on 16 vCPUs (AMD EPYC)."]}}